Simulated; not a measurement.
{"formula": "Rh2CoSb", "space_group": "I4/mmm", "property": "Bader charges", "method": {"name": "r²SCAN, with Bader's analysis of the density", "program": "our DFT code", "known_error": "In our tests on over 100 crystals, our DFT code's and VASP's mean charges of an element differed by 0.01 e in the median, and by about 0.3 e at most, in perchlorates, where our DFT code's match a calculation with all the electrons."}, "notes": ["A Bader charge is not an oxidation state: in a salt it's usually smaller, and in an alloy it also counts how the atoms share the space.", "Our own script averages the atoms' charges, and gives any maximum of the density on a bond between two like atoms of a non-metal or metalloid to those atoms.", "Electrons between the atoms, as in an electride, count as an atom's unless the density has a maximum there.", "The values leave out spin–orbit coupling.", "The remaining notes are on the crystal's structure and ground state.", "r²SCAN puts the magnetic metals Cr, Fe and Co too low in energy beside many of their compounds, so one that has been made can seem unstable, most of all where that element is among its competing phases.", "r²SCAN can give a metal moments that are too large, or that the real one lacks, and can choose the wrong order."], "values": {"mean_charges_e": {"Rh": -0.48, "Co": 0.41, "Sb": 0.56}, "mean_basin_volumes_Å3": {"Rh": 15.8, "Co": 10.8, "Sb": 15.9}}, "structure": {"cell": {"a": 4.026, "c": 7.189}, "sites": [["Rh", "4d", 0, 0.5, 0.25], ["Co", "2a", 0, 0, 0], ["Sb", "2b", 0, 0, 0.5]], "relaxed_in": "r²SCAN", "starting_structure": "a calculated one from the Materials Cloud three-dimensional crystals database, as copied in the data set Massive Atomic Diversity"}, "ground_state": {"method": "r²SCAN", "program": "our DFT code", "energy_above_hull_meV_per_atom": 46, "magnetic_order": "ferromagnetic"}, "run_times": {"this_property": ["Our DFT code, r²SCAN single point with Bader charges (4 atoms, 3,888 k-points, spin-polarised): 69 s on 4 vCPUs (AMD EPYC)."]}}